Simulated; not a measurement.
{"step": "CH3CH(CH3)OH* → CH3CH(CH3)O* + H*", "covered_by": "PhMe*, 2 in the cell, or 1.1 a nm²", "abbreviations": {"PhMe": "toluene, C7H8"}, "face": "Mo(110)", "about": "Part of a network of reactions for the thermal atomic layer deposition of Mo on itself. The slab was cut from the crystal at rev-vdW-DF2's lattice (a = 3.149 Å), and is 6.7 Å thick, with its lowest 50% of atoms held. In rev-vdW-DF2's tests of this slab with Cl, CO and an adatom, a finer k-mesh than the energies' moved an energy of adsorption by up to 0.03 eV (1.5%), a wider cell (where the site was the same) by 0.02 eV (0.8%), and more held layers by 0.02 eV (0.9%), where the percentages are of those energies' mean size. ", "method": "Plane-wave PAW DFT in our DFT code. rev-vdW-DF2 made the structures and vibrations, from starts that learned potentials proposed, and r²SCAN+rVV10, optB88-vdW and RPBE are single points on those structures. optB88-vdW is close kin to rev-vdW-DF2, so their agreement shows little. RPBE has no dispersion, so it binds large fragments too weakly, to the slab and to each other. A star marks what is adsorbed. Energies are electronic, with no zero-point energy unless they say so. PET-MAD ran with D3 dispersion. The slab is Mo100, with its lowest 50 atoms held, in a cell of 1.75 nm² by 25 Å, with a dipole correction. Its k-mesh is 2×2 shifted for structures and 3×3 for energies, which are extrapolated from a Gaussian smearing of 0.2 eV. Each energy had a search for lower electronic states. rev-vdW-DF2's also tested for a magnet, and the other methods have spin only where it found one. In a bond or a structure the slab's atoms are marked (s) and the layer's (l), and z is from the slab's highest atom under the layer alone. Atoms count as bonded within 1.22 times the sum of their covalent radii plus 0.1 Å, and hollows of different stacking aren't told apart. Wavenumbers are with the slab held still, so by the reduced mass the stretch of a bond to one of its atoms is too low, by up to about half where that atom is much the lighter. The layer is held still too, so the stretch of a heavy atom's bond to one of its light atoms can be several times too low. The layer's copies are spectators, and whatever the equation names is added to them. Every structure has that same count, which stay whole on the slab but are arranged anew, and its energy is taken against the layer alone, as its own search arranged it, which needn't be the lowest way. What is added can squeeze the spectators into the rest of a small cell, which can cost more than on a wide face at this coverage. Only a metal atom that is added, bare or in a complex, may bond to spectators, and not if one of its ligands is their like. Any other bond to one counts as another species, and so as another step. Whether such a layer would form, or last at a process's temperature, isn't tested here. Each reactant and product is at its lowest found, in a cell of its own with the whole layer.", "the_layer_alone_in_rev-vdW-DF2": {"copies_by_their_bonds": {"C to 1 Mo (×3); C to 2 Mo (×2); C to 3 Mo": 2}}, "search": "The learned potential PET-MAD began 18 scans and 40 guesses with the bonds half made, tried tops in 64 further arrangements of the spectators, and refined the lowest. DFT tried 3 of its lowest paths, and a lower one may exist. Moves between sites, of the spectators too, are taken to be faster than the step.", "known_errors": ["Against 15 barriers of small molecules on Ru, Rh, Ir and NiAl, derived from measurements (three are those of functionals that match molecular beams, one of them RPBE), the mean absolute error was 0.41 eV (46% of the mean size) in rev-vdW-DF2, 0.50 (55%) in r²SCAN+rVV10, 0.35 (39%) in optB88-vdW and 0.16 (18%) in RPBE. On average rev-vdW-DF2 put the 7 from the gas 0.56 eV (77%) too low, the 5 splittings on the surface 0.29 eV (31%) too low and the 3 recombinations 0.28 eV (22%) too high. In rev-vdW-DF2, 29 differences between them of over 0.2 eV (0.87 on average) were 58% off, and 86% had the right sign. So rev-vdW-DF2 missed our pass mark (0.2 eV and 25%, with differences under 50% off and 85% right in sign). RPBE met it. Trends between faces are barely tested. No measured case had a halogen, a precursor or a large ligand, or was on Mo or a silicide.", "That check is of clean faces. Among spectators only two values were checked, water's binding among O on Ru and CO's barrier to burning among O on Rh (with 0.44 of a layer, against the measured 0.5), and the mean absolute error was 0.18 eV (20% of the mean size) in rev-vdW-DF2, 0.33 (37%) in r²SCAN+rVV10, 0.18 (21%) in optB88-vdW and 0.27 (30%) in RPBE. These are too few for a pass.", "A lower arrangement may exist. A fragment that is no step's reactant has seldom had such a start.", "Of 161 random states and tops on covered faces, a search twice as long from another seed found one lower by over 0.1 eV for 29 (18%), by 1.12 eV at most, and only a higher one for 25. It found one for 1 of the 2 that had none.", "In 14 random cases with no spin in the narrower cells, VASP's r²SCAN+rVV10 gave the saddles' heights over their two ends within 0.008 eV of this program's on average (1.0% of their mean size), and 0.04 eV at worst."], "outcome": "The top is a saddle that was converged on DFT's forces, with a negative curvature along its mode. DFT relaxations from its two sides gave the structures before and after it. Those could stop at 0.05 eV/Å, so either may be a shelf and no true minimum.", "top_above_the_reactants_eV": {"covered": {"rev-vdW-DF2": 0.24, "r²SCAN+rVV10": 0.21, "optB88-vdW": 0.28, "RPBE": 0.41, "range": "0.20 eV, 70% of their mean size (0.07 eV without RPBE)"}, "clean": {"rev-vdW-DF2": 0.28, "r²SCAN+rVV10": 0.29, "optB88-vdW": 0.3, "RPBE": 0.37}}, "top_above_the_free_molecule_eV": {"covered": {"rev-vdW-DF2": -0.67, "r²SCAN+rVV10": -0.81, "optB88-vdW": -0.71, "RPBE": 0.36, "range": "1.17 eV, 184% of their mean size (0.14 eV without RPBE)", "signs": "differ, but only by RPBE's"}, "clean": {"rev-vdW-DF2": -0.75, "r²SCAN+rVV10": -0.9, "optB88-vdW": -0.78, "RPBE": 0.24}}, "rise_of_the_top_from_the_clean_face_eV": {"rev-vdW-DF2": 0.08, "r²SCAN+rVV10": 0.1, "optB88-vdW": 0.07, "RPBE": 0.12, "range": "0.05 eV, of values near zero (0.03 eV without RPBE)", "signs": "agree"}, "rates": {"about": "By transition-state theory, at kT/h over the highest in free energy of the top and the two sides, with no tunnelling, diffusion or count of equivalent paths. Where two fragments meet, a constant is per site, and is to be multiplied by both coverages. The adsorbate's atoms vibrate harmonically on a rigid slab, with imaginary modes and those under 50 cm⁻¹ raised to that, which understates the entropy of what is loosely bound. They leave out the layer's own vibrations and the entropy of its arrangements. The products apart have no energy here, so no rise to them is counted.", "°C": [200, 300, 400], "forward": {"rev-vdW-DF2_zero_point_change_to_the_top_eV": -0.17, "rev-vdW-DF2_prefactor_over_the_top_at_300_°C_per_s": "4.8e+12", "log10_rate_constant_per_s": {"rev-vdW-DF2": [11.9, 12.1, 12.2], "r²SCAN+rVV10": [12.1, 12.3, 12.4], "optB88-vdW": [11.4, 11.7, 11.9], "RPBE": [10.0, 10.5, 10.9], "range": [2.1, 1.8, 1.5], "range_without_RPBE": [0.7, 0.6, 0.5]}}, "from_the_gas": {"about": "Of an ideal gas that is trapped at every collision, and then either leaves or takes this step, on 15 sites a nm². It assumes a free way to where the path begins, which may be a ready hole in the layer, so the real chance may be orders of magnitude lower.", "collisions_per_site_and_s_at_10_Pa": [10000.0, 9500.0, 8700.0], "log10_chance_per_collision_if_the_way_in_is_free": {"rev-vdW-DF2": [0.0, 0.0, 0.0], "r²SCAN+rVV10": [0.0, 0.0, 0.0], "optB88-vdW": [0.0, 0.0, 0.0], "RPBE": [-6.6, -6.0, -5.6], "range": [6.6, 6.0, 5.6], "range_without_RPBE": [0.0, 0.0, 0.0]}}}, "in_rev-vdW-DF2": {"apart": {"CH3CH(CH3)OH*": "O to 1 Mo", "H*": "H to 3 Mo"}, "along_the_path": {"before": {"eV_against_the_top_on_the_structures_mesh": -0.14, "parting_O11–H12_Å": 1.0, "bonded": "O to 2 Mo"}, "top": {"eV_against_the_top_on_the_structures_mesh": 0.0, "parting_O11–H12_Å": 1.18, "bonded": "O to 2 Mo"}, "after": {"eV_against_the_top_on_the_structures_mesh": -1.76, "parting_O11–H12_Å": 2.76, "bonded": "O to 3 Mo; H to 3 Mo"}}, "at_the_top": {"bonds_to_the_slab_Å": {"O11–Mo(s)": [2.27, 2.31]}, "own_bonds_Å": {"C1–C5": 1.51, "C5–C7": 1.52, "C5–O11": 1.47, "O11–H12": 1.18}, "bader_charge_e": -0.39, "bader_charges_e": {"C1": 0.01, "C5": 0.42, "C7": 0.02, "O11": -1.09}, "work_function_eV": {"the_layer_alone": 3.99, "with_it": 3.65}, "wavenumbers_cm-1": "1052i 25 48 62 140 169 224 235 292 383 429 496 755 780 879 906 917 1070 1122 1149 1265 1305 1320 1347 1362 1417 1422 1431 1445 2909 2912 2935 2980 2997 3006 3014", "to_the_nearest_spectators_Å": ["H12–H(l) 2.53", "H9–H(l) 2.64"], "structure_Å": "C1 0.00 0.00 3.35; H2 0.87 0.44 2.83; H3 0.09 0.22 4.43; H4 -0.91 0.49 2.97; C5 -0.06 -1.50 3.13; H6 0.87 -1.97 3.49; C7 -1.27 -2.16 3.77; H8 -1.24 -2.03 4.86; H9 -2.20 -1.71 3.38; H10 -1.29 -3.24 3.55; O11 -0.09 -1.78 1.69; H12 0.48 -2.77 1.37; Mo(s) -1.48 -1.34 -0.06; Mo(s) 1.29 -1.39 -0.12; H(l) 2.45 -4.16 2.14; H(l) -4.48 -1.26 2.14"}}, "notes": ["Some of the clean face's values are from a cell of another width."], "doubts": ["The barrier to getting through the layer from the gas has no estimate here, and may be what limits this step."], "run_times": ["a search for a fragment's layers with the learned potential PET-MAD (175 atoms): 1,630 s on 16 vCPUs (AMD EPYC).", "anneals by molecular dynamics, and relaxations with a learned potential, and not DFT (130 atoms): 56 s on one shared H100.", "relaxations with a learned potential, and not DFT (130 atoms): 2 s on one shared H100.", "rev-vdW-DF2 relaxation of a slab in our DFT code, 4 runs (130 atoms): 280 to 447 s each on 16 vCPUs (AMD EPYC).", "rev-vdW-DF2 single point on a slab in our DFT code, with a search for lower electronic states, 3 runs (130 to 142 atoms): 67 to 724 s each on 16 vCPUs (AMD EPYC).", "a search for a fragment's poses with the learned potential PET-MAD (112 atoms): 596 s on 16 vCPUs (AMD EPYC).", "a search for a step's saddles with the learned potential PET-MAD, 2 runs (112 to 142 atoms): 1,372 to 2,062 s each on 16 vCPUs (Intel Xeon).", "a search for a fragment's poses among spectators with the learned potential PET-MAD (142 atoms): 510 s on 16 vCPUs (Intel Xeon).", "rev-vdW-DF2 search for a saddle and its ends in our DFT code, with the learned potential PET-MAD choosing the steps (142 atoms): 2,424 s on 16 vCPUs (AMD EPYC).", "r²SCAN+rVV10 single point on a slab in our DFT code, with a search for lower electronic states, 2 runs (130 to 142 atoms): 367 to 519 s each on 16 vCPUs (AMD EPYC, Intel Xeon).", "optB88-vdW single point on a slab in our DFT code, with a search for lower electronic states, 2 runs (130 to 142 atoms): 108 to 279 s each on 16 vCPUs (AMD EPYC, Intel Xeon).", "RPBE single point on a slab in our DFT code, with a search for lower electronic states, 2 runs (130 to 142 atoms): 120 to 160 s each on 16 vCPUs (Intel Xeon).", "rev-vdW-DF2 force constants of an adsorbate by finite differences in our DFT code, 2 runs (142 atoms): 1,609 to 2,847 s each on 16 vCPUs (Intel Xeon)."]}